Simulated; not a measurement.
{"fragment": "SiH4", "formula": "SiH4", "covered_by": "Me-amd*, 5 in the cell, or 3.2 a nm²", "abbreviations": {"Me-amd": "N,N'-dimethylacetamidinate, C4H9N2"}, "face": "CoSi(100)", "about": "Part of a network of reactions for the thermal atomic layer deposition of CoSi on itself. The slab was cut from the crystal at rev-vdW-DF2's lattice (a = 4.419 Å), and is 7.5 Å thick, with its lowest 50% of atoms held and Co and Si outermost. In rev-vdW-DF2 it had the lowest surface energy, by only 1 to 3%, of 29 endings of 6 low-index faces that aren't polar, each in its smallest cell, at chemical potentials midway between those of the film's equilibria with its two neighbouring solids. In rev-vdW-DF2's tests of this slab with Cl, CO and an adatom, a finer k-mesh than the energies' moved an energy of adsorption by up to 0.008 eV (0.5%), a wider cell (where the site was the same) by 0.005 eV (0.3%), and more held layers by 0.01 eV (0.7%), where the percentages are of those energies' mean size. The clean slab has no moment in rev-vdW-DF2, but r²SCAN+rVV10 has a magnetic state that is 20 meV an atom lower, which isn't used.", "method": "Plane-wave PAW DFT in our DFT code. rev-vdW-DF2 made the structures and vibrations, from starts that learned potentials proposed, and r²SCAN+rVV10, optB88-vdW and RPBE are single points on those structures. optB88-vdW is close kin to rev-vdW-DF2, so their agreement shows little. RPBE has no dispersion, so it binds large fragments too weakly, to the slab and to each other. A star marks what is adsorbed. Energies are electronic, with no zero-point energy unless they say so. PET-MAD ran with D3 dispersion. The slab is Co64Si64, with its lowest 64 atoms held, in a cell of 1.56 nm² by 27.5 Å, with a dipole correction. Its k-mesh is 2×2 shifted for structures and 2×2 shifted for energies, which are extrapolated from a Gaussian smearing of 0.2 eV. Each energy had a search for lower electronic states. rev-vdW-DF2's also tested for a magnet, and the other methods have spin only where it found one. In a bond or a structure the slab's atoms are marked (s) and the layer's (l), and z is from the slab's highest atom under the layer alone. Atoms count as bonded within 1.22 times the sum of their covalent radii plus 0.1 Å, and hollows of different stacking aren't told apart. Wavenumbers are with the slab held still, so by the reduced mass the stretch of a bond to one of its atoms is too low, by up to about half where that atom is much the lighter. The layer is held still too, so the stretch of a heavy atom's bond to one of its light atoms can be several times too low. The layer's copies are spectators, and whatever the equation names is added to them. Every structure has that same count, which stay whole on the slab but are arranged anew, and its energy is taken against the layer alone, as its own search arranged it, which needn't be the lowest way. What is added can squeeze the spectators into the rest of a small cell, which can cost more than on a wide face at this coverage. Only a metal atom that is added, bare or in a complex, may bond to spectators, and not if one of its ligands is their like. Any other bond to one counts as another species, and so as another step. Whether such a layer would form, or last at a process's temperature, isn't tested here.", "the_layer_alone_in_rev-vdW-DF2": {"copies_by_their_bonds": {"N to 1 Co; N to 1 Si": 5}}, "known_errors": ["Against 9 binding energies of H, O and small molecules on Ru, Rh and Ir, derived from measurements, the mean absolute error was 0.33 eV (29% of the mean size) in rev-vdW-DF2, 0.49 (43%) in r²SCAN+rVV10, 0.33 (29%) in optB88-vdW and 0.29 (25%) in RPBE. In rev-vdW-DF2, all of them were too strong. RPBE's error is mostly that of NH₃ and two alkanes, which it binds too weakly or not at all. In rev-vdW-DF2, 7 differences between them of over 0.2 eV (0.61 on average) were 25% off, and 100% had the right sign. So rev-vdW-DF2 missed our pass mark (0.2 eV and 25%, with differences under 50% off and 85% right in sign). Trends between faces are barely tested. No measured case had a halogen, a precursor or a large ligand, or was on Mo or a compound.", "That check is of clean faces. Among spectators only two values were checked, water's binding among O on Ru and CO's barrier to burning among O on Rh (with 0.44 of a layer, against the measured 0.5), and the mean absolute error was 0.18 eV (20% of the mean size) in rev-vdW-DF2, 0.33 (37%) in r²SCAN+rVV10, 0.18 (21%) in optB88-vdW and 0.27 (30%) in RPBE. These are too few for a pass.", "A lower arrangement may exist. A fragment that is no step's reactant has seldom had such a start.", "Of 161 random states and tops on covered faces, a search twice as long from another seed found one lower by over 0.1 eV for 29 (18%), by 1.12 eV at most, and only a higher one for 25. It found one for 1 of the 2 that had none.", "In 14 random cases with no spin in the narrower cells, VASP's r²SCAN+rVV10 gave the saddles' heights over their two ends within 0.008 eV of this program's on average (1.0% of their mean size), and 0.04 eV at worst."], "search": "The learned potential PET-MAD relaxed 56 starts, and then 32 changes to the lowest. The starts brought the free molecule down onto the layer or into a hole in it, or took its poses from the clean face, so a lower form may lie behind a barrier. Some were set aside, as it broke up (6 starts); a spectator rose out of contact with the slab (1 start). Another learned potential relaxed the lowest again. DFT relaxed 4 of the proposed structures.", "reaction": "SiH4(g) → SiH4*", "its_energy_eV": {"covered": {"rev-vdW-DF2": -0.87, "r²SCAN+rVV10": -1.14, "optB88-vdW": -0.82, "RPBE": 0.25, "range": "1.39 eV, 181% of their mean size (0.32 eV without RPBE)", "signs": "differ, but only by RPBE's"}, "clean": {"rev-vdW-DF2": -1.07, "r²SCAN+rVV10": -1.32, "optB88-vdW": -0.95, "RPBE": -0.51}}, "rise_from_the_clean_face_eV": {"rev-vdW-DF2": 0.2, "r²SCAN+rVV10": 0.18, "optB88-vdW": 0.13, "RPBE": 0.77, "range": "0.64 eV, 200% of their mean size (0.07 eV without RPBE)", "signs": "agree"}, "entrance": "PET-MAD pressed the molecule through the layer onto the slab and lifted it off in several ways, and DFT relaxed only the highest point of the lowest one or two, with the height of its centre held and springs that keep its bonds from stretching far, which can raise it. A point whose layer then moved by over 0.8 Å is passed over, so the easiest way in may be lower. It lay 5.8 Å from the slab, and at -0.23 eV against the free molecule in rev-vdW-DF2. So no clear barrier over the gas was seen, but the potential may hide one further in. The layer moved by up to 0.3 Å in that relaxation, so a point further in may lie higher.", "in_rev-vdW-DF2": {"bonded": "Si to 1 Co; H to 1 Co", "bonded_on_the_clean_face": "Si to 1 Co and 1 Si; H to 1 Co; H to 1 Si", "bonds_to_the_slab_Å": {"Si1–Co(s)": [2.28], "H2–Co(s)": [1.5]}, "own_bonds_Å": {"Si1–H2": 1.85, "Si1–H3": 1.52, "Si1–H4": 1.5, "Si1–H5": 1.5}, "bader_charge_e": -0.17, "bader_charges_e": {"Si1": 2.08, "H2": -0.26, "H3": -0.66, "H4": -0.67, "H5": -0.67}, "work_function_eV": {"the_layer_alone": 2.56, "with_it": 2.76}, "wavenumbers_cm-1": "160 182 270 388 464 546 587 764 901 969 1001 1939 1994 2086 2109", "to_the_nearest_spectators_Å": ["H4–H(l) 2.04", "Si1–H(l) 2.65", "Si1–H(l) 2.77"], "structure_Å": "Si1 0.00 0.00 2.13; H2 -0.14 1.48 1.03; H3 0.02 -1.46 2.57; H4 -1.03 0.56 3.07; H5 1.26 0.55 2.74; Co(s) -0.26 0.48 -0.08; H(l) -2.64 1.81 2.93; H(l) -2.20 -1.14 3.06; H(l) 2.17 -1.36 3.19"}, "notes": ["Some of the clean face's values are from a cell of another width."], "doubts": ["Some of these results are doubtful; see the notes after them."], "notes_on_the_results": {"doubts": ["On PET-MAD 7 of 56 starts of SiH4* broke up, so it may split where it reaches the slab, as most of those starts put it in a ready hole in the layer. Its state is only the lowest that stayed whole.", "On PET-MAD 7 of 32 starts of SiH4* on the clean face broke up, so it may split as it lands. Its state is only the lowest that stayed whole."]}, "run_times": ["a search for a fragment's layers with the learned potential PET-MAD (248 atoms): 10,028 s on 16 vCPUs (AMD EPYC).", "anneals by molecular dynamics, and relaxations with a learned potential, and not DFT (203 atoms): 44 s on one shared H100.", "relaxations with a learned potential, and not DFT, 2 runs (203 to 208 atoms): 2 to 3 s each on one shared H100.", "rev-vdW-DF2 relaxation of a slab in our DFT code, 8 runs (203 to 208 atoms): 400 to 928 s each on 16 vCPUs (AMD EPYC, Intel Xeon).", "rev-vdW-DF2 single point on a slab in our DFT code, with a search for lower electronic states, 6 runs (203 to 208 atoms): 77 to 4,080 s each on 16 vCPUs (AMD EPYC, Intel Xeon).", "a search for a fragment's poses with the learned potential PET-MAD (133 atoms): 581 s on 16 vCPUs (AMD EPYC).", "a search for a fragment's poses among spectators with the learned potential PET-MAD (208 atoms): 2,281 s on 16 vCPUs (AMD EPYC).", "r²SCAN+rVV10 single point on a slab in our DFT code, with a search for lower electronic states, 4 runs (203 to 208 atoms): 268 to 817 s each on 16 vCPUs (AMD EPYC, Intel Xeon).", "optB88-vdW single point on a slab in our DFT code, with a search for lower electronic states, 4 runs (203 to 208 atoms): 89 to 267 s each on 16 vCPUs (AMD EPYC, Intel Xeon).", "RPBE single point on a slab in our DFT code, with a search for lower electronic states, 4 runs (203 to 208 atoms): 61 to 136 s each on 16 vCPUs (AMD EPYC, Intel Xeon).", "rev-vdW-DF2 force constants of an adsorbate by finite differences in our DFT code (208 atoms): 2,681 s on 16 vCPUs (Intel Xeon).", "rev-vdW-DF2 relaxation with a molecule's height held in our DFT code, with the learned potential PET-MAD choosing the steps, 2 runs (208 atoms): 170 to 754 s each on 16 vCPUs (AMD EPYC, Intel Xeon)."]}